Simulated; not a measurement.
{"formula": "Bi3In5S12", "space_group": "C2/m", "property": "dielectric response", "method": {"name": "r²SCAN perturbation theory, at 0 K", "program": "dft", "known_error": "In our tests of r²SCAN on salts of Pb or Bi, without spin–orbit coupling, the static permittivity was typically 17% from the measured one and up to 68% (12 crystals), and no electronic permittivity under 10 was compared with a measurement."}, "notes": ["The indices and the reflectance, at normal incidence, hold well below the gap and above the vibrations, and the polarisability is by Clausius and Mossotti's relation. A single permittivity is a mean over directions, and the single index and the reflectance follow from the mean electronic permittivity. The principal indices are listed lowest first, and the birefringence is their spread.", "Tensors have x along a and y in the plane of a and b, and a Born tensor is that of the atom at its site's listed position, with a row for each direction of the field. An element's sites are numbered in the structure's order.", "The listed frequencies are harmonic, at Γ and transverse, with each degenerate set given once. Stability away from Γ wasn't calculated.", "The remaining notes are on the crystal's structure and ground state.", "With spin–orbit coupling a gap in r²SCAN is usually too narrow, so it needn't be nearer the real one than the gap without."], "caution": "The crystal's structure or ground state is in some doubt; see the notes after the results.", "values": {"static_permittivity": 43.1, "electronic_permittivity": 8.85, "ionic_permittivity": 34.3, "refractive_index": 2.98, "principal_refractive_indices": [2.865, 2.993, 3.065], "birefringence": 0.2, "reflectance_below_the_gap": 0.247, "electronic_polarisability_Å3_per_formula_unit": 81.3, "static_permittivity_tensor": [[29.0, 0, -2.5], [0, 62.4, 0], [-2.5, 0, 38.0]], "electronic_permittivity_tensor": [[8.33, 0, -0.28], [0, 9.39, 0], [-0.28, 0, 8.83]], "born_charges_e": [{"site": "Bi1", "mean": 4.33, "tensor": [[2.68, 0, -1.5], [0, 4.67, 0], [-1.41, 0, 5.65]]}, {"site": "Bi2", "mean": 4.95, "tensor": [[5.05, 0, -1.48], [0, 5.69, 0], [-0.2, 0, 4.12]]}, {"site": "Bi3", "mean": 4.75, "tensor": [[4.07, 0, 0.37], [0, 6.38, 0], [-0.55, 0, 3.81]]}, {"site": "In1", "mean": 3.76, "tensor": [[3.68, 0, 0.43], [0, 4.25, 0], [0.22, 0, 3.36]]}, {"site": "In2", "mean": 3.66, "tensor": [[2.85, 0, 1.19], [0, 4.18, 0], [1.42, 0, 3.94]]}, {"site": "In3", "mean": 3.88, "tensor": [[3.87, 0, -0.07], [0, 4.12, 0], [-0.09, 0, 3.67]]}, {"site": "In4", "mean": 3.73, "tensor": [[3.73, 0, 0.88], [0, 4.02, 0], [0.28, 0, 3.42]]}, {"site": "In5", "mean": 3.99, "tensor": [[3.59, 0, 1.29], [0, 4.21, 0], [1.04, 0, 4.17]]}, {"site": "In6", "mean": 3.93, "tensor": [[3.63, 0, -0.35], [0, 4.32, 0], [0.02, 0, 3.85]]}, {"site": "S1", "mean": -2.91, "tensor": [[-3.29, 0, 0.04], [0, -3.21, 0], [0.72, 0, -2.23]]}, {"site": "S2", "mean": -2.69, "tensor": [[-2.16, 0, -0.21], [0, -2.92, 0], [-0.22, 0, -2.98]]}, {"site": "S3", "mean": -3.45, "tensor": [[-3.4, 0, 0.49], [0, -4.19, 0], [0.35, 0, -2.78]]}, {"site": "S4", "mean": -2.81, "tensor": [[-1.85, 0, -0.33], [0, -3.53, 0], [-0.83, 0, -3.04]]}, {"site": "S5", "mean": -2.58, "tensor": [[-1.28, 0, 0.95], [0, -3.34, 0], [0.94, 0, -3.13]]}, {"site": "S6", "mean": -2.56, "tensor": [[-2.98, 0, -0.98], [0, -2.51, 0], [-0.47, 0, -2.19]]}, {"site": "S7", "mean": -3.07, "tensor": [[-3.1, 0, 0.7], [0, -3.09, 0], [0.5, 0, -3.03]]}, {"site": "S8", "mean": -2.27, "tensor": [[-1.13, 0, -0.18], [0, -3.5, 0], [-0.33, 0, -2.17]]}, {"site": "S9", "mean": -2.57, "tensor": [[-2.97, 0, 0.28], [0, -2.18, 0], [0.39, 0, -2.54]]}, {"site": "S10", "mean": -2.84, "tensor": [[-3.11, 0, 0.19], [0, -2.86, 0], [0.02, 0, -2.55]]}, {"site": "S11", "mean": -2.52, "tensor": [[-2.19, 0, -0.4], [0, -2.73, 0], [-0.27, 0, -2.63]]}, {"site": "S12", "mean": -3.01, "tensor": [[-2.42, 0, -0.51], [0, -3.56, 0], [-0.72, 0, -3.06]]}], "infrared_active_frequencies_cm-1": [25, 31, 35, 36, 37, 41, 42, 51, 51, 53, 61, 62, 64, 69, 73, 77, 79, 85, 94, 100, 113, 120, 130, 143, 145, 151, 156, 162, 168, 176, 177, 185, 195, 201, 207, 212, 214, 215, 216, 221, 226, 233, 235, 240, 248, 249, 251, 260, 264, 268, 272, 273, 285, 293, 301, 304, 307, 309, 318, 338], "permittivity_that_each_adds": [0.41, 2.13, 0.36, 1.78, 6.72, 0.68, 0.13, 0.61, 0.78, 1.75, 0.55, 1.07, 1.4, 0.0, 0.28, 0.29, 0.41, 0.09, 0.33, 0.27, 0.14, 5.38, 0.13, 0.46, 0.19, 0.39, 0.96, 1.51, 0.36, 1.26, 0.17, 0.85, 0.45, 0.03, 0.0, 0.24, 0.0, 0.39, 0.02, 0.04, 0.27, 0.21, 0.13, 0.24, 0.0, 0.06, 0.02, 0.08, 0.02, 0.02, 0.05, 0.01, 0.05, 0.01, 0.01, 0.0, 0.02, 0.02, 0.07, 0.0], "other_optical_frequencies_cm-1": [27, 27, 29, 36, 41, 44, 51, 52, 56, 58, 64, 64, 67, 73, 83, 89, 97, 107, 111, 121, 121, 145, 156, 165, 169, 173, 177, 180, 183, 186, 198, 204, 204, 206, 207, 212, 229, 234, 234, 237, 243, 248, 250, 252, 253, 269, 272, 275, 279, 289, 290, 294, 301, 307, 314, 317, 335], "highest_polar_longitudinal_frequency_cm-1": 339}, "structure": {"cell": {"a": 33.423, "b": 3.892, "c": 14.464, "beta": 90.36}, "sites": [["Bi", "4i", 0.1344, 0, 0.4855], ["Bi", "4i", 0.3228, 0, 0.7699], ["Bi", "4i", 0.447, 0, 0.2902], ["In", "2a", 0, 0, 0], ["In", "2c", 0, 0, 0.5], ["In", "4i", 0.0698, 0, 0.22], ["In", "4i", 0.2179, 0, 0.9161], ["In", "4i", 0.3264, 0, 0.2799], ["In", "4i", 0.4022, 0, 0.0059], ["S", "4i", 0.0057, 0, 0.3187], ["S", "4i", 0.0621, 0, 0.9013], ["S", "4i", 0.1144, 0, 0.6816], ["S", "4i", 0.1251, 0, 0.1028], ["S", "4i", 0.193, 0, 0.3482], ["S", "4i", 0.2217, 0, 0.7372], ["S", "4i", 0.2277, 0, 0.0902], ["S", "4i", 0.3185, 0, 0.4591], ["S", "4i", 0.3376, 0, 0.1016], ["S", "4i", 0.397, 0, 0.6897], ["S", "4i", 0.4472, 0, 0.4729], ["S", "4i", 0.4661, 0, 0.8947]], "relaxed_in": "r²SCAN", "starting_structure": "a calculated one from the Materials Project"}, "ground_state": {"method": "r²SCAN", "program": "dft", "energy_above_hull_meV_per_atom": 10, "magnetic_order": "none"}, "notes_on_the_results": {"notes": ["Of the 34.3 that the ions add to the mean permittivity, 6.72 comes from the vibration at 37 cm⁻¹ (kinetic energy 40% In, 36% Bi and 24% S) and 5.38 from that at 120 cm⁻¹ (77% S and 18% In). The lowest vibration that adds 0.1 or more is at 25 cm⁻¹ (76% Bi and 17% In), and adds 0.41. The polar vibrations' mean frequency, weighted by what each adds and taken over inverse squares, is 52 cm⁻¹.", "The lowest optical vibration's kinetic energy is 76% Bi and 17% In, and the highest one's 91% S.", "The structure's symmetry forbids piezoelectricity.", "The remaining notes are on the crystal's structure and ground state.", "The ground state's band edges weren't searched for again with spin–orbit coupling, so its gap with that may be too wide.", "Spin–orbit coupling narrows the gap in r²SCAN little, if at all. In our tests on such compounds of Pb, Bi or Po, that gap was typically 20 to 30% narrower than HSE06's, which may itself be too wide."]}, "run_times": {"this_property": ["r²SCAN DFPT Γ-point phonons, permittivity and Born charges with their ground state (40 atoms, 40 k-points, further k-points of its own for the field's response): 10 min on 16 vCPUs (AMD EPYC).", "r²SCAN DFPT Γ-point phonons with their ground state (40 atoms, 96 k-points): 39 min on 16 vCPUs (AMD EPYC).", "Together these used 13 vCPU-hours."]}}